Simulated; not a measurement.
{"formula": "BaZnGa3", "space_group": "I-4m2", "property": "orbital make-up of the electronic states", "method": {"name": "r²SCAN, with Löwdin's projections of the states", "program": "our DFT code", "known_error": "In our tests on 61 crystals, our DFT code and VASP agreed within 0.05 eV on a centre and 1 point on a share nine times in ten, but another choice of orbitals often changes a share by 10 to 60% of itself, and typically moves a centre by 0.1 eV, or by 0.3 for an early metal's d and 0.7 for a metal's p."}, "notes": ["Our DFT code projects the states on free atoms' orbitals, made orthogonal by Löwdin's method, and our own script averages over energy, so counts and shares are approximate.", "A shell's centre is the mean energy of the middle 80% of its filled states, over all its element's atoms, and its marks are the means around their 10% and 90% points. Its count includes its share of the bonds, so a formally empty shell has one too.", "In our tests against measurement (in arXiv:1505.05245 and arXiv:2007.11150), r²SCAN put the d states of Zn and Cd 1.6 to 3.2 eV too high.", "Energies are from the Fermi level, and states are counted down to −17 eV. A shell may have gaps between its marks, so its centre is a mean and needn't be a level. Weight in a distant band can pull a mark far out, and the centre too.", "Densities of states are of both spins, and are converged to about 5%, except beside narrow peaks and in dips. Those at the Fermi level are averaged over about 0.1 eV, so beside a steep edge they take in its tail.", "The rest of the states lies in shells that aren't named, such as most elements' outer s, or in no orbital, as between the atoms. Most metals' empty p shells aren't projected on, so their neighbours' counts and shares take in part of that weight.", "The empty d shell of Ba is projected on for the shares, and not for the counts.", "The d shell of Ba is wide enough to take in part of the neighbours' states, so its weight at the Fermi level can be too high.", "These states are calculated without spin–orbit coupling, which would split Ba 5p."], "values": {"filled_shells": {"Ba 5p": {"electrons_per_atom": 5.9, "centre_eV": -13.39, "lower_mark_eV": -13.6, "upper_mark_eV": -12.0}, "Zn 3d": {"electrons_per_atom": 10.0, "centre_eV": -7.35, "lower_mark_eV": -7.7, "upper_mark_eV": -7.0}, "Ga 4s": {"electrons_per_atom": 1.2, "centre_eV": -6.32, "lower_mark_eV": -9.0, "upper_mark_eV": -2.5}, "Ga 4p": {"electrons_per_atom": 2.6, "centre_eV": -2.81, "lower_mark_eV": -8.2, "upper_mark_eV": -0.5}}, "states_at_the_fermi_level_per_eV_per_atom": 0.33, "mean_states_per_eV_per_atom_in_ranges_from_the_fermi_level": {"−1.5 to 0 eV": 0.45, "−0.3 to 0 eV": 0.36, "0 to 0.3 eV": 0.31, "0 to 1.5 eV": 0.28}, "shares_at_the_fermi_level_percent": {"Ga 4p": 62, "Ba 5d": 22, "Ga 4s": 5, "Zn 3d": 1, "the rest": 10}, "states_at_the_fermi_level_per_eV_per_atom_of_its_element": {"Ba 5d": 0.36, "Zn 3d": 0.013, "Ga 4s": 0.027, "Ga 4p": 0.34}}, "structure": {"cell": {"a": 4.485, "c": 10.953}, "sites": [["Ba", "2a", 0, 0, 0], ["Zn", "2c", 0, 0.5, 0.25], ["Ga", "2d", 0, 0.5, 0.75], ["Ga", "4e", 0, 0, 0.3788]], "relaxed_in": "r²SCAN", "starting_structure": "a calculated one from the Alexandria database"}, "ground_state": {"method": "r²SCAN", "program": "our DFT code", "energy_above_hull_meV_per_atom": 5, "magnetic_order": "none"}, "notes_on_the_results": {"notes": ["Within 1.5 eV of the Fermi level the density of states, per eV and atom and averaged over about 0.1 eV, is highest (0.72) at −0.95 eV. It stays above half of that from −1.18 to −0.18 eV. Within 1.5 eV of the Fermi level it is lowest (0.15) at +0.85 eV."]}, "run_times": {"this_property": ["Our DFT code, r²SCAN single point with density of states, 2 runs (5 atoms, 9×9×9 k-mesh, 16×16×16 k-mesh for the density of states): 55 to 66 s each on 4 vCPUs (AMD EPYC).", "Of these, the runs added for the analysis of the shells (methods run: r²SCAN) used 4.4 vCPU-minutes.", "Of these, the runs added for the analysis of the Fermi level (methods run: r²SCAN) used 3.7 vCPU-minutes.", "A calculation may also rest on runs that weren't added for it."]}}